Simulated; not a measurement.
{"formula": "NdTe2", "space_group": "P4/nmm", "property": "relaxed structure and ground state", "method": {"name": "rVV10", "program": "VASP 6.6.1", "in_general": "The crystal is relaxed with density functional theory in VASP, a plane-wave PAW code, using rVV10, a nonlocal van der Waals functional, with spin. DFT starts from a learned potential's guess (PET-MAD or PET-OMat) where that lies near the starting structure, and from the starting structure too where the guess goes far. A few collinear magnetic orders are tried wherever a moment survives, and the relaxation keeps the starting symmetry unless such an order lowers it. All this is at 0 K, for perfectly ordered crystals, without zero-point energy, spin–orbit coupling or a Hubbard U. VASP gives the energies, forces and stresses, and our own optimiser moves the atoms and the cell, with the stress corrected for the finite cutoff.", "caveats": ["Holding 4f in the core can leave false steps in formation energy against La and Lu, which keep it in the valence. We haven't measured them in rVV10. A frozen 4f shell overstates the lanthanides' contraction. In our r²SCAN tests against measured cells, insulators' volumes were typically 2% too large with Pr or Nd and 1 to 2% too small with Dy to Tm, against 0.5% too large with Y, La or Lu.", "Our PAW files hold the 4f electrons of Nd in the core, as those of a trivalent ion, so its 4f moments and levels are left out unless a method treats that shell by name."]}, "notes": ["Nd is calculated as trivalent, with its 4f electrons held in the core, so their moment and levels are left out.", "Holding 4f in the core can leave false steps in formation energy against La and Lu, which keep it in the valence. We haven't measured them in rVV10. A frozen 4f shell overstates the lanthanides' contraction. In our r²SCAN tests against measured cells, insulators' volumes were typically 2% too large with Pr or Nd and 1 to 2% too small with Dy to Tm, against 0.5% too large with Y, La or Lu."], "values": {"volume_Å3_per_atom": 32.18, "density_g_per_cm3": 6.87, "formation_energy_eV_per_atom": -1.224, "band_gap_eV": 0.0, "magnetic_order_without_4f_moments": "none"}, "structure": {"origin_choice": 2, "cell": {"a": 4.581, "c": 9.202}, "sites": [["Nd", "2c", 0.25, 0.25, 0.2715], ["Te", "2a", 0.75, 0.25, 0], ["Te", "2c", 0.25, 0.25, 0.6301]], "relaxed_in": "rVV10", "starting_structure": "a calculated one from the Materials Project", "before_relaxation": {"space_group": "P4/nmm", "origin_choice": 2, "cell": {"a": 4.514, "c": 9.171}, "sites": [["Nd", "2c", 0.25, 0.25, 0.2721], ["Te", "2a", 0.75, 0.25, 0], ["Te", "2c", 0.25, 0.25, 0.6297]]}}, "notes_on_the_results": {"notes": ["Relaxed NdTe₂: space group P4/nmm, 6 atoms in the primitive cell, 32.18 Å³ per atom, 6.87 g/cm³", "Neighbours: Nd has 9 Te (1 at 3.30, 4 at 3.36 and 4 at 3.39 Å). Te1 has 4 Te at 3.24 Å and 4 Nd at 3.39 Å. Te2 has 5 Nd (1 at 3.30 and 4 at 3.36 Å).", "Formation energy: −1.224 eV per atom, from double hcp Nd (space group P6_3/mmc) and trigonal Te (space group P3_121).", "Magnetism: no moments. No lower state came from starting with parallel spins. Nd's 4f moment is left out, since its 4f electrons are held in the core.", "Band gap (rVV10): none, so it is a metal. The density of states at the Fermi level, averaged over about 0.1 eV, is 0.18 per eV per atom."]}, "run_times": {"this_calculation": ["The learned potential PET-OMat, first guess at the structure, which DFT may not use (6 atoms): 10 s on 4 vCPUs (AMD EPYC).", "VASP, rVV10 single point, 4 runs (6 atoms): from 24 s (128 k-points, light settings) to 1.9 min (32 k-points, spin-polarised, light settings) on 16 vCPUs, summing to 3.4 min.", "The learned potential PET-OMat, finite-difference Hessian to precondition DFT's relaxation, 2 runs (6 atoms): 11 to 12 s each on 4 vCPUs (Intel Xeon).", "VASP, rVV10 relaxation, 2 runs (6 atoms): 70 s (100 k-points, 4 steps) and 91 s (216 k-points, 3 steps) on 16 vCPUs (Intel Xeon).", "VASP, rVV10 single point with band energies (6 atoms, 216 k-points, bands at 65 k-points): 60 s on 16 vCPUs (AMD EPYC).", "Together these used 1.9 vCPU-hours."]}}